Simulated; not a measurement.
{"film": "amorphous In–Ga–Zn oxide (In:Ga:Zn = 10:1:1)", "defect": "an oxygen vacancy", "method": "Plane-wave PAW DFT in VASP 6.6.1, with the potentials In_d, Ga_d_GW, Zn, O and H, at 450 eV, in a periodic amorphous cell of about 72 metal atoms, made self-consistent at the one k-point (¼, ¼, ¼). Each run begins with a rough one in PBEsol, which in a charged cell gives a BRMIX warning, as it starts from neutral atoms. Every run is a single point at a structure that r²SCAN relaxed in our DFT code, in a cell that a learned potential had quenched. A defect's structure is a minimum from a search about one site. It needn't be the lowest there, nor its charge the stable one. The cell has one defect for about 100 O, and a uniform background cancels any charge. Its O are matched to the perfect film's by the least movement, which also names any vacant site, and a distance from the defect is from the nearest of that site and its H. The O K edge is the absorption of X-rays by one O's 1s electron, in the dipole approximation, as the mean of three polarisations. The cell is made self-consistent, without spin, with a whole 1s electron or half of one taken from that O and from the cell, in the meta-GGA r²SCAN or LAK. With that density held, the empty levels are found at four special k-points. A line's energy is its level, plus the cost in total energy of the whole hole in the same functional, plus one constant for each method, which puts crystalline ZnO's highest peak at 537.6 eV, the median of seven published spectra, which span 1.1 eV. Lines are Gaussians, 1 eV wide at half height, and there are no vibrations or excitations of a second electron. Everything is for 528 to 548 eV. The edge is where the cross-section first reaches 0.25 Mb, the mean energy is weighted by it, and a peak is a maximum that stands out by 3% of the highest. An initial-state shift is the depth of r²SCAN's 1s level with no hole, less the mean in the perfect cell. For that, the levels of the half of the atoms that lie furthest from the defect are aligned with the perfect cell's. The O is the hydroxyl's, or at a vacancy the one within 4 Å whose level the vacancy changes most, up or down. It's compared with the O at the same site of the perfect film. A film's spectrum would be the mean over all its O. In, Ga and Zn count as bonded to O within 2.65, 2.35 and 2.5 Å, and to H within 2.45, 2.2 and 2.25, and H to O within 1.3.", "film's_making": "The film is modelled by 7 cubic, periodic and stoichiometric cells of 177 atoms, with no surface and no hydrogen of their own. A learned potential cooled each from a melt, at 30 K/ps from 1,900 to 700 K, at no pressure. Most compositions were cooled more slowly, but those like this one then tend to crystallise. 1 more of this film's cells was dropped for beginning to crystallise. r²SCAN relaxed the cells to zero pressure, though a cube keeps a shear stress of about 1 GPa, and aged them: it put a vacancy (neutral, and +2) or a proton at each O, or a hydride beside each metal atom, relaxed, undid that and relaxed again, and kept any form that was over 0.04 eV lower with no O–O or metal–metal bond. A wider search can still find lower ones. A sputtered or ALD film isn't made so, and its structure may differ.", "known_errors": "At three sites in r²SCAN with a whole hole, a 3×3×3 mesh in place of the four k-points changed the cross-section by 1% on average, and moved the edge and peaks by at most 0.1 eV, though a faint peak can come or go. No larger cell was tried, and no second code has repeated a spectrum.", "lab_check": "Six measured peaks of crystalline β-Ga₂O₃, In₂O₃ and Mg(OH)₂ were compared with our nearest ones. On the scale that we had fixed beforehand, from the highest peaks of ZnO and MgO, r²SCAN's with a whole hole were 1.0 eV off on average, or 30% of the peaks' spacing, which misses our bar of 15%. That matched different peaks of MgO, so after seeing the spectra we set the scale here on ZnO alone. On it the miss is 0.5 eV (15%) with a whole hole in either functional, which is no fresh test. Half a hole does as well on the oxides, but gives no separate first peak in the hydroxide. The heights weren't checked, and we found no measured spectrum of a film like these or of a defect.", "series": "O K edges: oxygen vacancies in amorphous In–Ga–Zn oxide (In:Ga:Zn = 10:1:1)", "cell": {"name": "cell 5, site 95", "atoms_with_no_defect": "In60 Ga6 Zn6 O105", "side_Å": 13.35, "film's_density_g/cm³": 6.57}, "charge": "0", "metals_about_the_vacant_site_in_the_perfect_film": "In3Ga", "atoms_within_4_Å_of_the_defect_or_described_below,_by_their_numbers_in_this_cell,_xyz_in_Å": "the vacant site: 0.00 0.00 0.00; Ga 60: 0.82 0.98 -1.15; In 25: -1.48 -0.77 -0.98; In 58: -0.60 1.76 1.54; In 4: 1.01 -2.63 0.53; O 148: -0.61 -2.74 -0.73; O 168: 0.47 2.80 -0.88; O 115: 1.43 1.62 2.09; O 171: 2.72 1.09 -0.76; O 102: 2.34 -1.79 -0.81; O 170: -2.93 -0.46 0.74; O 72: -0.44 -2.27 2.07; O 91: -2.13 2.36 0.26; O 100: 0.93 0.77 -2.98; O 104: -1.20 0.37 3.06; O 82: 2.29 -1.42 1.99; O 150: -2.95 0.30 -1.90; In 50: 0.69 -1.03 3.31; In 38: 3.46 -0.53 0.47; In 31: -2.30 -1.42 2.51; O 118: -1.26 -1.42 -3.28; Zn 66: 2.94 2.30 0.86", "about_this_form": ["In r²SCAN this form's highest filled level lies 0.3 to 0.7 eV under the conduction edge. "], "O": "atom 115", "is": "the most changed O within 4 Å", "neighbours_(and_how_many_O_each_metal_has)": "Ga at 1.85 Å (4 O), Zn at 2.07 Å (5 O), In at 2.12 Å (4 O)", "from_the_defect_Å": 3.01, "in_the_perfect_film": "Ga at 1.84 Å (4 O), Zn at 2.07 Å (5 O), In at 2.14 Å (5 O)", "moved_from_there_Å": 0.08, "initial-state_shift_in_r²SCAN_eV": 0.42, "of_which_the_change_from_the_perfect_film_eV": 0.27, "absorption_in_the_perfect_film": {"cross-section_in_Mb_at_every_0.5_eV_from_528_eV": {"r²SCAN, whole hole": "0.00 0.00 0.00 0.00 0.00 0.02 0.07 0.16 0.32 0.55 0.82 0.93 0.98 1.14 1.05 0.64 0.51 0.70 0.89 0.83 0.66 0.62 0.57 0.53 0.51 0.49 0.44 0.39 0.38 0.37 0.38 0.41 0.43 0.45 0.44 0.39 0.36 0.34 0.32 0.32 0.32", "r²SCAN, half a hole": "0.00 0.00 0.00 0.00 0.02 0.05 0.11 0.19 0.32 0.50 0.67 0.77 0.94 1.26 1.22 0.81 0.71 0.90 1.00 0.87 0.83 0.82 0.77 0.74 0.71 0.64 0.55 0.51 0.47 0.46 0.46 0.49 0.54 0.56 0.48 0.43 0.41 0.39 0.38 0.37 0.36", "LAK, whole hole": "0.00 0.00 0.00 0.00 0.01 0.03 0.08 0.17 0.34 0.57 0.82 0.92 0.99 1.14 0.98 0.59 0.50 0.69 0.86 0.78 0.63 0.60 0.55 0.49 0.48 0.48 0.44 0.39 0.38 0.37 0.38 0.40 0.42 0.44 0.43 0.38 0.34 0.32 0.31 0.32 0.31"}, "peaks_in_eV_(and_Mb)": {"r²SCAN, whole hole": "534.6 (1.17), 537.1 (0.90), 544.6 (0.46)", "r²SCAN, half a hole": "534.7 (1.32), 536.9 (1.01), 544.3 (0.57)", "LAK, whole hole": "534.6 (1.14), 537.1 (0.86), 544.7 (0.44)"}, "edge_eV": {"r²SCAN, whole hole": 531.81, "r²SCAN, half a hole": 531.75, "LAK, whole hole": 531.76}, "mean_energy_eV": {"r²SCAN, whole hole": 538.42, "r²SCAN, half a hole": 538.67, "LAK, whole hole": 538.38}}, "absorption_with_the_defect": {"cross-section_in_Mb_at_every_0.5_eV_from_528_eV": {"r²SCAN, whole hole": "0.00 0.00 0.00 0.00 0.00 0.03 0.10 0.26 0.47 0.66 0.80 0.80 0.75 0.87 0.99 0.75 0.58 0.77 0.97 0.89 0.65 0.55 0.52 0.49 0.47 0.47 0.45 0.41 0.40 0.38 0.36 0.36 0.40 0.44 0.46 0.44 0.40 0.37 0.35 0.34 0.33", "r²SCAN, half a hole": "0.00 0.00 0.00 0.00 0.02 0.07 0.18 0.36 0.51 0.56 0.64 0.72 0.77 0.97 1.11 0.88 0.76 0.95 1.11 0.97 0.80 0.76 0.73 0.68 0.64 0.61 0.55 0.54 0.50 0.46 0.43 0.44 0.50 0.55 0.53 0.47 0.44 0.42 0.40 0.40 0.37", "LAK, whole hole": "0.00 0.00 0.00 0.00 0.00 0.03 0.11 0.27 0.48 0.69 0.81 0.78 0.74 0.87 0.94 0.69 0.57 0.75 0.94 0.85 0.63 0.53 0.50 0.46 0.44 0.45 0.45 0.41 0.40 0.37 0.36 0.36 0.39 0.43 0.45 0.44 0.39 0.36 0.33 0.33 0.32"}, "peaks_in_eV_(and_Mb)": {"r²SCAN, whole hole": "533.2 (0.82), 534.9 (0.99), 537.1 (0.98), 544.9 (0.46)", "r²SCAN, half a hole": "534.9 (1.11), 537.0 (1.11), 544.6 (0.55)", "LAK, whole hole": "533.1 (0.82), 534.8 (0.95), 537.1 (0.94), 545.0 (0.45)"}, "edge_eV": {"r²SCAN, whole hole": 531.48, "r²SCAN, half a hole": 531.2, "LAK, whole hole": 531.46}, "mean_energy_eV": {"r²SCAN, whole hole": 538.46, "r²SCAN, half a hole": 538.65, "LAK, whole hole": 538.43}}, "change_from_the_perfect_film_eV": {"edge": {"r²SCAN, whole hole": -0.33, "r²SCAN, half a hole": -0.55, "LAK, whole hole": -0.3}, "mean energy": {"r²SCAN, whole hole": 0.04, "r²SCAN, half a hole": -0.02, "LAK, whole hole": 0.05}}, "run_times": ["r²SCAN ground state, with core levels and field gradients, in VASP, 2 runs (176 to 177 atoms): 831 to 845 s each on 16 vCPUs (AMD EPYC).", "r²SCAN single point with a core hole, and its absorption at that density, in VASP, 2 runs (176 to 177 atoms): 1,798 to 2,651 s each on 16 vCPUs (AMD EPYC).", "r²SCAN single point with half a core hole, and its absorption at that density, in VASP, 2 runs (176 to 177 atoms): 2,297 to 2,357 s each on 16 vCPUs (AMD EPYC, Intel Xeon).", "LAK single point with a core hole, and its absorption at that density, in VASP, 2 runs (176 to 177 atoms): 2,733 to 3,612 s each on 16 vCPUs (AMD EPYC).", "LAK ground state, with core levels and field gradients, in VASP, 2 runs (176 to 177 atoms): 804 to 1,163 s each on 16 vCPUs (AMD EPYC, Intel Xeon)."]}